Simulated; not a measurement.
{"formula": "Sc2S1.1Se1.9", "space_group": "Fddd", "property": "random alloy", "of": {"alloy": "Sc2(S1-xSex)3", "x": 0.633}, "method": {"name": "r²SCAN on a special quasirandom cell of 100 atoms, at 0 K and without the entropy of mixing; the gap is HSE06's without spin–orbit coupling, self-consistent on one k-point, plus what a dense mesh adds in the end members, and with degenerate band edges averaged", "program": "The DFT code, and icet 4.0 for the arrangement", "known_error": "In our tests on 150 semiconductors to which it gave 1 to 4 eV, HSE06 missed the measured gap by 0.3 eV on average, and was up to about 1 eV too narrow in ionic ones; in 15 alloys, mostly of tetrahedral semiconductors, its bowing was 0.2 eV off on average."}, "notes": ["The distances are means over each shared site's 4 nearest atoms.", "S is spread evenly over 2 kinds of site, though real atoms may prefer one.", "The formation energy is relative to hcp Sc (ferromagnetic in r²SCAN, unlike the real metal; the moments lower that metal by about 40 meV per Sc atom), trigonal Se and orthorhombic S₈.", "Coordinates of k are in the reciprocal axes of the conventional cell."], "caution": "Some of these results are doubtful; see the notes after them.", "values": {"band_gap_eV": 1.59, "band_gap_with_spin_orbit_eV": 1.48, "gap_type": null, "valence_top_at": "Γ", "conduction_bottom_at": "zone-boundary point k = (0, 1, 0)", "least_direct_gap_eV": 1.61, "bowing_at_this_x_eV": 0.27, "end_members_gaps_in_this_structure_eV": {"Sc2S3": 1.99, "Sc2Se3": 1.46}, "mixing_energy_meV_per_atom": 6.2, "interaction_parameter_eV_per_shared_site": 0.045, "formation_energy_eV_per_atom": -2.047, "density_g_per_cm3": 3.95, "volume_Å3_per_atom": 23.16, "volume_above_vegards_law_percent": 0.0, "mean_nearest_neighbour_distances_Å": {"Sc–S": 2.6, "Sc–Se": 2.7}}, "structure": {"origin_choice": 2, "cell": {"a": 7.609, "b": 10.718, "c": 22.719}, "sites": [["Sc", "16g", 0.125, 0.125, 0.0417], ["Sc", "16g", 0.125, 0.125, 0.3767], [{"S": 0.367, "Se": 0.633}, "16e", 0.3688, 0.125, 0.125], [{"S": 0.367, "Se": 0.633}, "32h", 0.1186, 0.3712, 0.2062]], "relaxed_in": "r²SCAN", "starting_structure": "one between the relaxed Sc2S3 and Sc2Se3, both begun in the structure of Sc2S3, which is a calculated one from the Materials Project"}, "ground_state": {"method": "r²SCAN", "program": "dft", "energy_above_hull_meV_per_atom": 6}, "notes_on_the_results": {"notes": ["The direct and indirect gaps are too close to tell which is the smaller.", "The gap with spin–orbit coupling is HSE06's, less the 0.11 eV that the coupling takes from r²SCAN's gap in this cell.", "The structure is the supercell's average, in Sc2S3's symmetry, and the atoms lie up to 0.12 Å from its sites. A learned potential took the relaxation's first steps, and DFT finished it."]}, "run_times": {"this_property": ["r²SCAN single point, 2 runs (20 atoms): 14 s (24 k-points, spin-polarised) and 22 s (96 k-points) on 16 vCPUs (Intel Xeon).", "r²SCAN relaxation (20 atoms, 24 k-points, 4 steps): 23 s on 16 vCPUs (Intel Xeon).", "r²SCAN single point with band energies, 2 runs (20 atoms, 24 k-points): 12 s (bands at 18 k-points) and 27 s (bands at 53 k-points) on 16 vCPUs (Intel Xeon).", "r²SCAN single point with band energies (20 atoms, 24 k-points, bands at 10 k-points): 25 s on 4 vCPUs (Intel Xeon).", "The learned potential PET-MAD, first guess at the structure, which DFT may not use (20 atoms): 12 s on 4 vCPUs (AMD EPYC).", "r²SCAN single point, 3 runs (20 atoms): from 23 s (40 k-points) to 40 s (25 k-points, spin-polarised) on 4 vCPUs (Intel Xeon), summing to 99 s.", "r²SCAN single point, 2 runs (20 atoms, 96 k-points): 15 to 22 s each on 16 vCPUs (Intel Xeon).", "r²SCAN relaxation, 2 runs (5 steps): 25 s (20 atoms, 48 k-points) and 3.6 min (100 atoms, 2×2×2 k-mesh) on 16 vCPUs (Intel Xeon).", "r²SCAN single point with band energies, 2 runs: 26 s (20 atoms, 48 k-points, bands at 54 k-points) and 36 s (100 atoms, 1 k-point, bands at 2 k-points) on 16 vCPUs (Intel Xeon).", "r²SCAN single point with band energies, 3 runs (20 atoms): from 9 s (5 k-points, bands at 2 k-points) to 33 s (48 k-points, bands at 8 k-points) on 4 vCPUs (Intel Xeon), summing to 56 s.", "The learned potential PET-MAD, relaxations of the shaken end members, with the choice of their supercell (100 atoms): 41 s on 4 vCPUs (AMD EPYC).", "HSE06 single point with band energies, 2 runs (20 atoms, bands at 2 k-points): 34 s (48 k-points) and 45 s (32 k-points) on 32 vCPUs (Intel Xeon).", "HSE06 single point with band energies, 2 runs (20 atoms, 5 k-points, bands at 2 k-points): 60 s to 2.3 min each on 16 vCPUs (Intel Xeon).", "icet and the learned potential PET-MAD, search for a special quasirandom structure, and its relaxation to start DFT from (100 atoms): 48 s on 4 vCPUs (AMD EPYC).", "r²SCAN+SOC single point with band energies, 2 runs (20 atoms, 5 k-points, bands at 2 k-points): 24 to 40 s each on 4 vCPUs (Intel Xeon).", "r²SCAN+SOC single point with band energies (100 atoms, 1 k-point, bands at 2 k-points): 2.8 min on 16 vCPUs (Intel Xeon).", "HSE06 single point with unfolded bands (100 atoms, 1 k-point, bands at 2 k-points): 32 min on 32 vCPUs (Intel Xeon).", "Together these used 21 vCPU-hours.", "Its runs, timed or not, include those on its pure end members."]}}